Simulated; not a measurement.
{"formula": "K4CuAgSb2", "space_group": "C2/m", "property": "band gap under pressure", "method": {"name": "r²SCAN+rVV10, from cells of slightly less and more volume with the shape and atoms relaxed, at 0 K", "program": "dft", "known_error": "In our tests of r²SCAN on nine mostly stiff crystals without moments, the gap's dE/d ln V was on average 1.0 eV from the measured one and its dE/dP 7 meV per GPa, though a soft crystal's error per GPa can be many times that."}, "notes": ["The slopes leave out spin–orbit coupling, which can change them.", "The remaining notes are on the crystal's structure and ground state.", "The gap in r²SCAN+rVV10 is typically 20 to 30% too narrow, by our tests."], "caution": "Some of these results are doubtful; see the notes after them.", "structure": {"cell": {"a": 8.104, "b": 10.415, "c": 6.156, "beta": 91.94}, "sites": [["K", "8j", 0.1491, 0.3294, 0.251], ["Cu", "2a", 0, 0, 0], ["Ag", "2c", 0, 0, 0.5], ["Sb", "4i", 0.2573, 0, 0.2369]], "relaxed_in": "r²SCAN+rVV10", "starting_structure": "a calculated one from the Open Quantum Materials Database"}, "values": {"gap_slope_with_pressure_meV_per_GPa": -3.1, "gap_slope_with_log_volume_eV": 0.06, "least_direct_gap_slope_with_log_volume_eV": 0.34, "hydrostatic_bulk_modulus_GPa": 20.8}, "ground_state": {"method": "r²SCAN+rVV10", "program": "dft", "energy_above_hull_meV_per_atom": 16, "band_gap_eV": 1.34, "band_gap_with_spin_orbit_eV": 1.32, "magnetic_order": "none"}, "notes_on_the_results": {"notes": ["With 2% less and more volume (steps of 0.02 in ln V), and the shape and atoms relaxed, the pressure changes by +0.43 and −0.40 GPa, which is a bulk modulus of 20.8 GPa. Each 1% of volume changes a by 0.18%, b by 0.38% and c by 0.44%, and the angles too.", "The r²SCAN+rVV10 gap changes by −1 meV when squeezed and by +1 meV when stretched, so dE/d ln V is 0.06 eV and dE/dP is −3.1 meV per GPa.", "The least direct gap changes by −7 meV when squeezed and by +6 meV when stretched, so its dE/d ln V is 0.34 eV and its dE/dP is −16.3 meV per GPa.", "A slope of under 1 eV in the volume is within the method's error, so even its sign is unsure."]}, "run_times": {"this_property": ["r²SCAN+rVV10 relaxation in a fixed cell, 7 runs (8 atoms, 144 k-points): from 7 s to 20 s (both of those: 3 steps) on 16 vCPUs, summing to 1.7 min.", "r²SCAN+rVV10 single point with band energies, 3 runs (8 atoms, 36 k-points): from 22 s (bands at 44 k-points) to 24 s (bands at 51 k-points) on 4 vCPUs (Intel Xeon), summing to 68 s.", "Together these used 32 vCPU-minutes."]}}